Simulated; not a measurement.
{"formula": "Cs2KGa3F12", "space_group": "R-3m", "property": "band gap", "method": {"name": "HSE06, without phonons or spin–orbit coupling, but for the values that name the coupling", "program": "dft"}, "notes": ["Coordinates of k are in the reciprocal axes of the conventional cell."], "structure": {"cell": {"a": 7.381, "c": 18.525}, "sites": [["Cs", "6c", 0, 0, 0.385], ["K", "3a", 0, 0, 0], ["Ga", "9d", 0.5, 0, 0.5], ["F", "18h", 0.1266, 0.8734, 0.157], ["F", "18h", 0.1522, 0.8478, 0.7354]], "relaxed_in": "r²SCAN", "starting_structure": "a calculated one from the Alexandria database"}, "values": {"band_gap_eV": 8.09, "gap_type": "indirect, but nearly direct", "valence_top_at": "zone-boundary point k = (0, 0, 1.5)", "conduction_bottom_at": "Γ", "least_direct_gap_eV": 8.12, "least_direct_gap_at": "Γ", "band_gap_with_spin_orbit_eV": 8.08}, "ground_state": {"method": "r²SCAN", "program": "dft", "energy_above_hull_meV_per_atom": 0, "band_gap_eV": 6.65, "magnetic_order": "none"}, "notes_on_the_results": {"notes": ["The gap with spin–orbit coupling is HSE06's, less the 0.01 eV that the coupling takes from the gap in r²SCAN on this structure."], "on_the_method": {"known_error": "In our tests on 19 halides to which it gave over 6 eV, HSE06 was 2 eV narrower than the measured gap on average."}}, "run_times": {"this_property": ["HSE06 single point with band energies (18 atoms, 16 k-points, bands at 2 k-points): 34 s on 16 vCPUs (Intel Xeon).", "r²SCAN+SOC single point with band energies (18 atoms, 3×3×3 k-mesh, with a search for the band edges over many further k-points): 11 s on 16 vCPUs (AMD EPYC).", "Together these used 12 vCPU-minutes.", "Of these, the runs added for a study of the band edges with spin–orbit coupling (methods run: r²SCAN+SOC) used 2.9 vCPU-minutes.", "A calculation may also rest on runs that weren't added for it."]}}